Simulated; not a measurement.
{"formula": "BaRhIn3", "space_group": "Cmmm", "property": "plasma frequency and Fermi velocity", "method": {"name": "r²SCAN", "program": "The DFT code and BoltzTraP2 26.3.1", "known_error": "In our tests on 28 metals, its plasma frequencies missed the measured ones by 13% in the median and were mostly too high, most of all in the magnets Fe and FeSn, at 1.7 and 2.6 times the measured."}, "notes": ["BoltzTraP2 interpolated the bands from 372 irreducible k-points. The sums over the Fermi surface are at 300 K, without spin–orbit coupling. The plasma frequency is Drude's, unscreened. All electrons are taken to have one mean free path λ, which isn't calculated. Correlations that make electrons heavier are left out."], "structure": {"cell": {"a": 8.55, "b": 13.949, "c": 4.365}, "sites": [["Ba", "4i", 0, 0.2817, 0], ["Rh", "4g", 0.3055, 0, 0], ["In", "2a", 0, 0, 0], ["In", "2c", 0.5, 0, 0.5], ["In", "8q", 0.1926, 0.1154, 0.5]], "relaxed_in": "r²SCAN", "starting_structure": "a calculated one from the Alexandria database"}, "values": {"plasma_frequency_eV": 3.35, "rms_fermi_velocity_1e5_m_per_s": 5.07, "resistivity_times_mean_free_path_1e-16_ohm_m2": 23.8, "lowest_plasma_frequency_eV": 3.02, "highest_plasma_frequency_eV": 3.86, "resistivity_times_mean_free_path_along_best_axis_1e-16_ohm_m2": 18.5, "resistivity_times_mean_free_path_along_worst_axis_1e-16_ohm_m2": 28.7}, "ground_state": {"method": "r²SCAN", "program": "dft", "energy_above_hull_meV_per_atom": 56, "magnetic_order": "none"}, "notes_on_the_results": {"notes": ["The plasma frequency is 3.86 eV along c, 3.10 along b and 3.02 along a, with a root mean square of 3.35. On their own k-mesh, these sums have 0.43 states per eV and atom at the Fermi level.", "The resistivity times λ is 18.5 × 10⁻¹⁶ Ω m² along c, 27.1 along a and 28.7 along b, with a harmonic mean of 23.8."]}, "run_times": {"this_property": ["r²SCAN single point with band energies, 5 runs (10 atoms, 180 k-points): from 10 s (bands at 63 k-points) to 25 s (bands at 320 k-points) on 16 vCPUs (AMD EPYC), summing to 94 s.", "BoltzTraP2, band interpolation and Boltzmann transport, 3 runs (10 atoms, 7 bands): from 4 s (63 irreducible k-points) to 4 s (372 irreducible k-points) on 4 vCPUs (AMD EPYC), summing to 12 s.", "Together these used 26 vCPU-minutes."]}}